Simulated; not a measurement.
{"step": "H2* + F* → HF* + H*", "face": "Mo₃Si(110)", "about": "Part of a network of reactions for the thermal atomic layer deposition of Mo3Si on itself. The slab was cut from the crystal at rev-vdW-DF2's lattice (a = 4.891 Å), and is 6.7 Å thick, with its lowest 44% of atoms held and Si outermost. In rev-vdW-DF2 it had the lowest surface energy of 15 endings of 5 low-index faces that aren't polar, each in its smallest cell, at chemical potentials midway between those of the film's equilibria with its two neighbouring solids. In rev-vdW-DF2's tests of this slab with Cl, CO and an adatom, a finer k-mesh than the energies' moved an energy of adsorption by up to 0.008 eV (0.5%), a wider cell (where the site was the same) by 0.005 eV (0.3%), and more held layers by 0.05 eV (3.1%), where the percentages are of those energies' mean size.", "method": "Plane-wave PAW DFT in our DFT code. rev-vdW-DF2 made the structures and vibrations, from starts that learned potentials proposed, and r²SCAN+rVV10, optB88-vdW and RPBE are single points on those structures. optB88-vdW is close kin to rev-vdW-DF2, so their agreement shows little, and RPBE has no dispersion, so it binds large fragments too weakly. A star marks what is adsorbed. Each fragment is alone in its cell on a clean face, where a film that grows is crowded and rough. Energies are electronic, with no zero-point energy unless they say so. The slab is Mo48Si24, with its lowest 32 atoms held, in a cell of 1.35 nm² by 22.5 Å, with a dipole correction. Its k-mesh is 2×2 shifted for structures and 3×3 shifted for energies, which are extrapolated from a Gaussian smearing of 0.2 eV. Each energy had a search for lower electronic states. rev-vdW-DF2's also tested for a magnet, and the other methods have spin only where it found one. Wavenumbers are with the slab held still, so by the reduced mass the stretch of a bond to one of its atoms is too low, by up to about half where that atom is much the lighter. Reactants and products are each at their lowest found, and apart, from runs that aren't among those timed here. For a metal complex that any cycle doses, a whole silane, H2, O2, O3 and N2O, that is only among the forms in which it lands from the gas. Atoms count as bonded within 1.22 times the sum of their covalent radii plus 0.1 Å, and hollows of different stacking aren't told apart.", "search": "The learned potential PET-MAD began 18 scans and 40 guesses with the bonds half made, and refined the lowest, which it also tried at 24 other places. Another learned potential climbed from 32 copies of the lowest tops. DFT tried 3 of the lowest paths, and a lower one may exist. Moves between sites and conformers are taken to be faster than the step. One calculator jumped between all these structures, which is the likely cause of any warning on its trajectory's energy.", "known_errors": ["Against 15 barriers of small molecules on Ru, Rh, Ir and NiAl, derived from measurements (three are those of functionals that match molecular beams, one of them RPBE), the mean absolute error was 0.41 eV (46% of the mean size) in rev-vdW-DF2, 0.50 (55%) in r²SCAN+rVV10, 0.35 (39%) in optB88-vdW and 0.16 (18%) in RPBE. On average rev-vdW-DF2 put the 7 from the gas 0.56 eV (77%) too low, the 5 splittings on the surface 0.29 eV (31%) too low and the 3 recombinations 0.28 eV (22%) too high. In rev-vdW-DF2, 29 differences between them of over 0.2 eV (0.87 on average) were 58% off, and 86% had the right sign. So rev-vdW-DF2 missed our pass mark (0.2 eV and 25%, with differences under 50% off and 85% right in sign). RPBE met it. Trends between faces are barely tested. No measured case had a halogen, a precursor or a large ligand, or was on Mo or a silicide.", "A random 162 steps were searched again on PET-MAD alone, about three times as hard and from another seed. In rev-vdW-DF2 its top was over 0.1 eV lower (about 14% of a typical barrier) in 24, and that much higher in 11. Only 10 of the lower ones were converged saddles that lead to the products, and those were at most 0.5 eV lower.", "As a test of the program alone, VASP made r²SCAN+rVV10 single points on the same structures for 1099 steps of smaller fragments without spin. Its barriers differed from our DFT code's by a mean 0.004 eV (0.6% of their mean size), and by at most 0.03."], "outcome": "The top is a saddle that was converged on DFT's forces, with a negative curvature along its mode. DFT relaxations from its two sides gave the structures before and after it. Those could stop at 0.05 eV/Å, so either may be a shelf and no true minimum.", "top_above_the_reactants_eV": {"rev-vdW-DF2": 1.18, "r²SCAN+rVV10": 1.26, "optB88-vdW": 1.19, "RPBE": 1.28, "range": "0.10 eV, 8% of their mean size (0.08 eV without RPBE)"}, "reaction_energy_eV": {"rev-vdW-DF2": 1.24, "r²SCAN+rVV10": 1.24, "optB88-vdW": 1.33, "RPBE": 1.23, "range": "0.10 eV, 8% of their mean size (0.09 eV without RPBE)", "signs": "agree"}, "rates": {"about": "By transition-state theory, at kT/h over the highest in free energy of the top and the two sides, with no tunnelling, diffusion or count of equivalent paths. Where two fragments meet, a constant is per site, and is to be multiplied by both coverages. The adsorbate's atoms vibrate harmonically on a rigid slab, with imaginary modes and those under 50 cm⁻¹ raised to that, which understates the entropy of what is loosely bound.", "°C": [200, 300, 400], "forward": {"rev-vdW-DF2_zero_point_change_to_the_top_eV": -0.07, "rev-vdW-DF2_prefactor_over_the_top_at_300_°C_per_s": "2.4e+12", "log10_rate_constant_per_s": {"rev-vdW-DF2": [0.5, 2.6, 4.1], "r²SCAN+rVV10": [-0.3, 1.9, 3.5], "optB88-vdW": [-0.4, 2.2, 4.0], "RPBE": [-0.4, 1.8, 3.4], "range": [0.9, 0.8, 0.7], "range_without_RPBE": [0.9, 0.7, 0.6]}}, "backward": {"rev-vdW-DF2_zero_point_change_to_the_top_eV": -0.08, "rev-vdW-DF2_prefactor_over_the_top_at_300_°C_per_s": "3.2e+11", "log10_rate_constant_per_s": {"rev-vdW-DF2": [13.0, 12.8, 12.6], "r²SCAN+rVV10": [12.2, 12.0, 11.9], "optB88-vdW": [13.0, 13.1, 13.1], "RPBE": [11.9, 11.8, 11.8], "range": [1.1, 1.3, 1.3], "range_without_RPBE": [0.8, 1.1, 1.2]}}}, "in_rev-vdW-DF2": {"apart": {"H2*": "H to 1 Mo (×2)", "F*": "F to 1 Si", "HF*": "no bond to the slab", "H*": "H to 3 Mo"}, "along_the_path": {"before": {"eV_against_the_top_on_the_structures_mesh": -0.73, "parting_H1–H2_Å": 0.85, "forming_H2–F3_Å": 2.91, "bonded": "H to 1 Mo (×2); F to 1 Mo"}, "top": {"eV_against_the_top_on_the_structures_mesh": 0.0, "parting_H1–H2_Å": 1.05, "forming_H2–F3_Å": 1.21, "bonded": "H to 1 Mo; F to 1 Mo"}, "after": {"eV_against_the_top_on_the_structures_mesh": -0.11, "parting_H1–H2_Å": 1.61, "forming_H2–F3_Å": 0.98, "bonded": "H to 1 Mo; F to 1 Mo"}}, "at_the_top": {"bonds_to_the_slab_Å": {"H1–Mo(s)": [1.84], "F3–Mo(s)": [2.2]}, "own_bonds_Å": {"H2–F3": 1.21}, "bader_charge_e": -0.6, "bader_charges_e": {"H1": -0.36, "H2": 0.46, "F3": -0.7}, "work_function_eV": {"clean": 4.7, "with_it": 4.89}, "d_band_centre_of_the_bonded_atoms_when_clean_eV": -0.28, "largest_move_of_a_slab_atom_Å": 0.17, "wavenumbers_cm-1": "867i 148 203 390 557 920 1010 1285 1584", "structure_Å": "H1 0.00 0.00 1.39; H2 0.31 -1.00 1.48; F3 0.62 -2.15 1.66; Mo(s) -0.05 0.30 -0.42; Mo(s) 0.74 -2.67 -0.47"}}, "notes": ["In rev-vdW-DF2, optB88-vdW the top lies below the reactants or the products, so the barrier is only the rise to the higher of those."], "run_times": ["a search for a fragment's poses with the learned potential PET-MAD (74 atoms): 199 s on 16 vCPUs (AMD EPYC).", "a search for a step's saddles with the learned potential PET-MAD (75 atoms): 664 s on 16 vCPUs (AMD EPYC).", "rev-vdW-DF2 search for a saddle and its ends in our DFT code, with the learned potential PET-MAD choosing the steps, 2 runs (75 atoms): 522 to 723 s each on 16 vCPUs (AMD EPYC, Intel Xeon).", "rev-vdW-DF2 relaxation of a slab in our DFT code (72 atoms): 31 s on 16 vCPUs (AMD EPYC).", "rev-vdW-DF2 single point on a slab in our DFT code, with a search for lower electronic states, 3 runs (72 to 75 atoms): 19 to 356 s each on 16 vCPUs (AMD EPYC).", "r²SCAN+rVV10 single point on a slab in our DFT code, with a search for lower electronic states, 2 runs (72 to 75 atoms): 95 to 273 s each on 16 vCPUs (AMD EPYC).", "optB88-vdW single point on a slab in our DFT code, with a search for lower electronic states, 2 runs (72 to 75 atoms): 30 to 68 s each on 16 vCPUs (AMD EPYC).", "RPBE single point on a slab in our DFT code, with a search for lower electronic states, 2 runs (72 to 75 atoms): 39 to 66 s each on 16 vCPUs (AMD EPYC).", "searches for saddles and their ends with a learned potential, and not DFT (75 atoms): 7 s on one shared H100.", "rev-vdW-DF2 force constants of an adsorbate by finite differences in our DFT code (75 atoms): 368 s on 16 vCPUs (AMD EPYC)."]}